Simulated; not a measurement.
{"formula": "Sr5Ag2Ga2", "space_group": "Cmce", "property": "orbital make-up of the electronic states", "method": {"name": "r²SCAN, with Löwdin's projections of the states", "program": "our DFT code", "known_error": "In our tests on 61 crystals, our DFT code and VASP agreed within 0.05 eV on a centre and 1 point on a share nine times in ten, but another choice of orbitals often changes a share by 10 to 60% of itself, and typically moves a centre by 0.1 eV, or by 0.3 for an early metal's d and 0.7 for a metal's p."}, "notes": ["Our DFT code projects the states on free atoms' orbitals, made orthogonal by Löwdin's method, and our own script averages over energy, so counts and shares are approximate.", "A shell's centre is the mean energy of the middle 80% of its filled states, over all its element's atoms, and its marks are the means around their 10% and 90% points. Its count includes its share of the bonds, so a formally empty shell has one too.", "Energies are from the Fermi level, and states are counted down to −12 eV, or −17 for Ga 4s and Ga 4p. A shell may have gaps between its marks, so its centre is a mean and needn't be a level. Weight in a distant band can pull a mark far out, and the centre too.", "Densities of states are of both spins, and are converged to about 5%, except beside narrow peaks and in dips. Those at the Fermi level are averaged over about 0.1 eV, so beside a steep edge they take in its tail.", "The rest of the states lies in shells that aren't named, such as most elements' outer s, or in no orbital, as between the atoms. Most metals' empty p shells aren't projected on, so their neighbours' counts and shares take in part of that weight.", "The empty d shell of Sr is projected on for the shares, and not for the counts.", "The d shell of Sr is wide enough to take in part of the neighbours' states, so its weight at the Fermi level can be too high."], "values": {"filled_shells": {"Ag 4d": {"electrons_per_atom": 9.9, "centre_eV": -5.03, "lower_mark_eV": -5.1, "upper_mark_eV": -4.9}, "Ga 4s": {"electrons_per_atom": 1.5, "centre_eV": -5.76, "lower_mark_eV": -7.1, "upper_mark_eV": -3.3}, "Ga 4p": {"electrons_per_atom": 3.1, "centre_eV": -1.16, "lower_mark_eV": -3.7, "upper_mark_eV": -0.2}}, "states_at_the_fermi_level_per_eV_per_atom": 0.81, "mean_states_per_eV_per_atom_in_ranges_from_the_fermi_level": {"−1.5 to 0 eV": 0.56, "−0.3 to 0 eV": 0.76, "0 to 0.3 eV": 0.8, "0 to 1.5 eV": 0.74}, "shares_at_the_fermi_level_percent": {"Sr 4d": 54, "Ga 4p": 24, "Ga 4s": 1, "Ag 4d": 1, "the rest": 21}, "states_at_the_fermi_level_per_eV_per_atom_of_its_element": {"Sr 4d": 0.79, "Ag 4d": 0.02, "Ga 4s": 0.032, "Ga 4p": 0.87}}, "structure": {"cell": {"a": 16.869, "b": 8.318, "c": 8.583}, "sites": [["Sr", "4a", 0, 0, 0], ["Sr", "16g", 0.138, 0.1733, 0.328], ["Ag", "8d", 0.2033, 0, 0], ["Ga", "8f", 0, 0.105, 0.6079]], "relaxed_in": "r²SCAN", "starting_structure": "a calculated one from the Alexandria database"}, "ground_state": {"method": "r²SCAN", "program": "our DFT code", "energy_above_hull_meV_per_atom": 65, "magnetic_order": "none"}, "notes_on_the_results": {"notes": ["Within 1.5 eV of the Fermi level the density of states, per eV and atom and averaged over about 0.1 eV, is highest (1.04) at +0.45 eV. It stays above half of that from −0.83 to +1.13 eV. Within 1.5 eV of the Fermi level it is lowest (0.28) at −1.10 eV."]}, "run_times": {"this_property": ["Our DFT code, r²SCAN single point with density of states, 2 runs (18 atoms, 100 k-points, 648-point k-mesh for the density of states): 83 s to 2.4 min each on 16 vCPUs.", "Of these, the runs added for the analysis of the shells (methods run: r²SCAN) used 22 vCPU-minutes.", "Of these, the runs added for the analysis of the Fermi level (methods run: r²SCAN) used 38 vCPU-minutes.", "A calculation may also rest on runs that weren't added for it."]}}